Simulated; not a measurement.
{"formula": "SiO2", "space_group": "I-42d", "property": "piezoelectric response", "method": {"name": "r²SCAN, from the Berry phases and stresses of strained cells, the Born charges and the vibrations at Γ, at 0 K", "program": "dft", "known_error": "In our tests of r²SCAN on three crystals like wurtzite, d₃₃ was 2 to 20% from the measured one, and a soft crystal's coefficients, or those whose electrons' and atoms' parts largely cancel, can be much further off."}, "notes": ["The coefficients are the independent ones of one domain, in Voigt's notation, with x along a and y in the plane of a and b. e is for a held strain, and d for a free crystal.", "The remaining notes are on the crystal's structure and ground state.", "A real form can lie above another if it is made at high pressure or temperature. DFT can also misrank two forms, as r²SCAN puts rutile above anatase, and hcp Co above bcc.", "The gap in r²SCAN is typically 20 to 30% too narrow, by our tests."], "caution": "The crystal's structure or ground state is in some doubt; see the notes after the results.", "structure": {"cell": {"a": 4.949, "c": 7.313}, "sites": [["Si", "4a", 0, 0, 0], ["O", "8d", 0.0977, 0.25, 0.125]], "relaxed_in": "r²SCAN", "starting_structure": "a calculated one from the Materials Project"}, "values": {"largest_longitudinal_e_C_per_m2": 0.13, "largest_longitudinal_d_pC_per_N": 2.3, "largest_shear_d_pC_per_N": 6.4, "size_of_hydrostatic_d_pC_per_N": 0.0, "largest_longitudinal_g_mV_m_per_N": 68.7, "largest_thickness_coupling_k2_percent": 0.7, "largest_shear_thickness_coupling_k2_percent": 2.0, "largest_clamped_film_e31f_C_per_m2": 0.21, "largest_harvesting_figure_GPa": 1.2, "e_C_per_m2": {"e14": 0.07, "e36": 0.21}, "d_pC_per_N": {"d14": 2.9, "d36": 6.4}, "elastic_constants_GPa": {"C11": 89.5, "C12": -42.2, "C13": 16.3, "C33": 91.7, "C44": 23.5, "C66": 32.3}}, "ground_state": {"method": "r²SCAN", "program": "dft", "energy_above_hull_meV_per_atom": 6, "magnetic_order": "none"}, "notes_on_the_results": {"notes": ["The longitudinal e is largest in size along (x, y, z) = (0.58, 0.58, 0.58), at +0.13 C/m². Of that, −0.22 comes from the electrons with the atoms held, and +0.35 from the atoms' shifts, to which the vibration at 784 cm⁻¹ (86% Si and 14% O, by kinetic energy) gives +0.23.", "A plate's most nearly longitudinal thickness vibration has a coupling k² of up to 0.7%, with the plate's normal along (x, y, z) = (0.61, 0.61, 0.50). Along it, the static permittivity with the cell held is 3.7, and the stiffness against stretching is 61 GPa. A shear thickness vibration's k² is up to 2.0%, with the normal along (x, y, z) = (0.68, 0.00, 0.73).", "In a film that its substrate holds in the plane, the transverse coefficient e₃₁,f, which is the charge on its faces for a stretch in the plane, is up to 0.21 C/m² in size, with the film's normal along c. The harvesting figure e₃₁,f²/ε is up to 1.2 GPa, with the normal along c, where the film's relative permittivity is 3.9.", "In size, the largest longitudinal d is 2.3 pC/N, along (x, y, z) = (0.58, 0.58, 0.58). The largest voltage coefficient g of a plate with electrodes on its faces, which is d over the free crystal's permittivity, both along its normal, is 68.7 mV m/N, along (x, y, z) = (0.58, 0.58, 0.57). The largest shear coefficient of any cut is 6.4 pC/N in size, with the field along c, and the shear in the plane normal to the field. The crystal isn't polar, so an equal pressure on all sides gives no polarisation.", "The remaining notes are on the crystal's structure and ground state.", "The crystal lies 6 meV per atom above another structure of this formula, a measured one (COD 9005017) in space group P3_221."]}, "run_times": {"this_property": ["r²SCAN DFPT Γ-point phonons, permittivity and Born charges with their ground state (6 atoms, 5×5×5 k-mesh): 38 s on 4 vCPUs (AMD EPYC).", "r²SCAN single point with Berry-phase polarisation, 5 runs (6 atoms, 5×5×5 k-mesh): 3 to 11 s each on 4 vCPUs (AMD EPYC), summing to 33 s.", "Together these used 4.7 vCPU-minutes."]}}